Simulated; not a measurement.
{"formula": "Ba6HfO8", "space_group": "Fm-3m", "property": "elastic stiffness", "method": {"name": "r²SCAN, from the stresses under strains of about 1% with the atoms relaxed, at 0 K", "program": "dft", "known_error": "In our tests of r²SCAN on semiconductors and insulators without moments, the bulk modulus was typically 6% from the measured one (167 crystals), and the shear modulus 4%, mostly too high (57)."}, "notes": ["The constants are the independent ones, in Voigt's notation.", "The first three moduli are a polycrystal's, as Hill's means of Reuss's and Voigt's bounds, and they give the sound speeds and the Debye temperature. The hydrostatic bulk modulus is a single crystal's, in the limit of zero pressure. The minimum conductivity is Cahill's estimate of what vibrations alone would carry in the same solid fully disordered, at high temperature, and isn't the crystal's.", "An elastically stable crystal can still have unstable vibrations.", "The values leave out spin–orbit coupling.", "The remaining notes are on the crystal's structure and ground state.", "The gap in r²SCAN is typically 20 to 30% too narrow, by our tests."], "structure": {"cell": {"a": 10.761}, "sites": [["Ba", "24d", 0, 0.25, 0.25], ["Hf", "4a", 0, 0, 0], ["O", "8c", 0.25, 0.25, 0.25], ["O", "24e", 0.1992, 0, 0]], "relaxed_in": "r²SCAN", "starting_structure": "a calculated one from the Alexandria database"}, "values": {"bulk_modulus_GPa": 80.5, "shear_modulus_GPa": 41.7, "young_modulus_GPa": 107, "poisson_ratio": 0.28, "elastically_stable": true, "elastic_constants_GPa": {"C11": 139, "C12": 51.4, "C44": 40.4}, "density_g_per_cm3": 6.03, "hydrostatic_bulk_modulus_GPa": 80.5, "bulk_modulus_bounds_GPa": [80.5, 80.5], "shear_modulus_bounds_GPa": [41.7, 41.7], "universal_anisotropy_index": 0.0, "bulk_over_shear_modulus": 1.93, "young_moduli_along_x_y_z_GPa": [111, 111, 111], "linear_compressibilities_along_x_y_z_per_TPa": [4.14, 4.14, 4.14], "longitudinal_sound_speed_km_per_s": 4.75, "transverse_sound_speed_km_per_s": 2.63, "mean_sound_speed_km_per_s": 2.93, "debye_temperature_K": 318, "minimum_lattice_thermal_conductivity_W_per_m_K": 0.74}, "ground_state": {"method": "r²SCAN", "program": "dft", "energy_above_hull_meV_per_atom": 67, "magnetic_order": "none"}, "run_times": {"this_property": ["r²SCAN relaxation in a fixed cell for the elastic constants, 2 runs (15 atoms, 4×4×4 k-mesh, 3 steps): 12 s each on 16 vCPUs (AMD EPYC).", "r²SCAN relaxation in a fixed cell for the elastic constants (15 atoms, 4×4×4 k-mesh, 2 steps): 12 s on 4 vCPUs (AMD EPYC).", "Together these used 7.2 vCPU-minutes."]}}